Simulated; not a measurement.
{"formula": "GaAlAsP", "space_group": "R3m", "property": "vacancy", "of": {"defect": "P vacancy", "charge": 0}, "method": {"name": "r²SCAN supercell, relaxed in a fixed cell", "program": "dft", "known_error": "In 25 pure metals the vacancy's energy was 0.3 eV from the measured one on average and up to 1.1 eV off, and five vacancies other than O's in compounds with a gap were 0.2 to 1.1 eV too low; no alloy or metallic compound was checked, and of magnetic compounds only two oxides, whose O vacancies were 0.3 and 0.9 eV too high."}, "notes": ["It is in a supercell of 64 atoms that repeats every 11.1 Å.", "In the compound the chemical potential of P is at most its element's, and wherever it is lower, the vacancy costs less by as much.", "Only the neutral defect was calculated, though in a crystal with a gap a charged one may cost less.", "The remaining notes are on the crystal's structure and ground state.", "The gap in r²SCAN is typically 20 to 30% too narrow, by our tests."], "caution": "Some of these results are doubtful; see the notes after them.", "structure": {"cell": {"a": 3.937, "c": 19.294}, "sites": [["Ga", "3a", 0, 0, 0], ["Al", "3a", 0, 0, 0.4957], ["As", "3a", 0, 0, 0.8729], ["P", "3a", 0, 0, 0.3728]], "relaxed_in": "r²SCAN", "starting_structure": "a calculated one from the Alexandria database"}, "values": {"formation_energy_with_its_atom_put_in_its_element_eV": 4.16, "the_same_with_no_atom_moved_eV": 4.36, "element_as": "black P (space group Cmce; measured enthalpies usually start from red P or else from white P, which lies higher)", "change_of_net_moment_muB": 1.0}, "ground_state": {"method": "r²SCAN", "program": "dft", "energy_above_hull_meV_per_atom": 32, "magnetic_order": "none"}, "notes_on_the_results": {"notes": ["The energy with no atom moved is rough, since it adds the gain by relaxing as found on the relaxation's coarser k-points.", "Relaxing moves the nearest atoms: 1 Al by 0.46 Å inwards; 3 Ga by 0.06 Å inwards. The distances that shorten by 0.4 Å or more, to under 3.6 Å, are 3 Al–Ga from 3.87 to 3.42 Å.", "The crystal's gap in r²SCAN is 1.69 eV, and the vacancy leaves 1.0 electrons in it, about 0.8 eV above the valence band (from 0.7 to 1.2 eV in this cell), and 3.0 empty states in it, about 1.2 eV above the valence band (from 0.7 to 1.6 eV in this cell).", "The final run's finer k-points raised the vacancy's energy by 0.11 eV, which is included. A learned potential (PET-OMat) gave DFT its first guess, and found no other low minimum by pushing the atoms around this vacancy. From the undistorted crystal, DFT reached the same energy."]}, "run_times": {"this_property": ["The learned potential PET-OMat, relaxations of a supercell with a vacancy (63 atoms, 1 defect position): 29 s on 16 vCPUs (AMD EPYC).", "r²SCAN relaxation in a fixed cell, 5 runs (4 k-points): from 15 s (64 atoms, 5 steps) to 36 s (63 atoms, spin-polarised, 2 steps) on 16 vCPUs (Intel Xeon), summing to 2.0 min.", "r²SCAN single point, 6 runs (63 atoms, spin-polarised): from 19 s (4 k-points) to 62 s (3×3×3 k-mesh) on 16 vCPUs (Intel Xeon), summing to 3.0 min.", "r²SCAN single point (4 atoms, 432 k-points): 7 s on 4 vCPUs (Intel Xeon 6975P-C).", "r²SCAN single point (4 atoms, 64 k-points): 3 s on 4 vCPUs (Intel Xeon 6975P-C).", "Together these used 88 vCPU-minutes.", "Its runs, timed or not, include those on the perfect crystal, but not any shared ones behind its element's energy."]}}